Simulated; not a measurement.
{"formula": "YAgTe2", "space_group": "P-42_1m", "property": "point defect", "of": {"defect": "interstitial H"}, "method": {"name": "DD-RSH-CAM supercell at one k-point, with the atoms held where r²SCAN+rVV10 left them after a search in PBEsol, and corrected for its size", "program": "VASP 6.6.1, with our DFT code for the band gap and the permittivities, and pydefect 0.10.1 for the correction", "known_error": "Hydrogen's levels were 0.13 eV from measured ones on average in eight semiconductors."}, "notes": ["Charges from +1 to −1 were calculated, in a supercell of 48 atoms whose images lie 10.1 Å apart. There, at one mean-value k-point, away from Γ, VASP relaxed ten defect structures with PBEsol, and then, with r²SCAN+rVV10, the best at each charge that the defect held. A relaxation stops, often at its first step in the second functional, once it is predicted to gain under 4 meV more in the first or 8 meV in the second, and that gain is counted. One that runs out of steps may have up to 50 meV left. The size correction (after Kumagai and Oba) uses a static permittivity of 16.3 to 17.8 by axis.", "Only its likeliest places were calculated, so a lower one may have been missed. Only the nearest neighbours are listed, so longer bonds may be left out.", "The remaining notes are on the crystal's structure and ground state.", "r²SCAN+rVV10 puts Cu's and Ag's filled d levels too high, so such a compound's gap is typically 0.6 to 1.1 eV too narrow, and can close."], "caution": "The crystal's structure or ground state is in some doubt; see the notes after the results.", "values": {"host_band_gap_eV": 1.51, "stable_charges": [1, -1], "transition_levels": [{"charges": "+1/-1", "above_valence_band_eV": 0.76, "below_conduction_band_eV": 0.75}]}, "structure": {"cell": {"a": 7.114, "c": 4.633}, "sites": [["Ag", "2a", 0, 0, 0], ["Y", "2c", 0, 0.5, 0.2001], ["Te", "4e", 0.2026, 0.7026, 0.7129]], "relaxed_in": "r²SCAN+rVV10", "starting_structure": "a calculated one from the Materials Project"}, "ground_state": {"method": "r²SCAN+rVV10", "program": "our DFT code", "energy_above_hull_meV_per_atom": 2, "magnetic_order": "none"}, "notes_on_the_results": {"notes": ["VASP then ran DD-RSH-CAM on three of the defect's structures and on the perfect cell, with the atoms held. Those are the states that were stable in r²SCAN or might become so, and the hybrid hasn't tested any other charge. The valence-band top is the perfect cell's highest level, moved by r²SCAN's step from its k-point to the true top, and the gap of 1.5 eV is DD-RSH-CAM's by our DFT code. These values leave out spin–orbit coupling, which narrows the ground state's gap by 0.03 eV. DD-RSH-CAM's share of exact exchange falls from 100% at short range to 10% at long range, which is the inverse of the crystal's electronic permittivity, and is half way between at 0.4 Å.", "As the Fermi level rises through the gap, the defect's charge goes from +1 to −1. (+1/−1) lies 0.76 eV above the valence-band top and 0.75 eV below the conduction-band bottom. It takes more than one electron at once (negative U), and there the charge 0 lies 0.22 eV higher.", "Counting from the valence-band top, the study from r²SCAN+rVV10's energies, in HSE06's gap of 1.4 eV, has (+1/−1) at 0.66 eV. That puts (+1/−1) 0.79 eV below HSE06's conduction-band bottom.", "At a charge of +1, it has 1 Te at 1.76 Å and 1 Ag at 2.00 Å. At a charge of −1, it has 1 Ag at 1.82 Å and 1 Y at 1.98 Å.", "The remaining notes are on the crystal's structure and ground state.", "Only estimates put some other structures of this formula higher, so one may still be lower. They rest on stored DFT results in our DFT code's r²SCAN, shifted by a fit to the scale of our DFT code's r²SCAN+rVV10. Only the shift depends on structures that a learned potential relaxed."]}, "run_times": {"this_property": ["Our DFT code, r²SCAN DFPT permittivity and Born charges with their ground state (8 atoms, 90 k-points, further k-points of its own for the field's response): 39 s on 16 vCPUs (AMD EPYC).", "Our DFT code, RPA@r²SCAN dielectric matrix at one q-point with its ground state (8 atoms, 2 k-points, 978 empty bands, 150 eV screening cutoff): 17 s on 16 vCPUs (AMD EPYC).", "Our DFT code, DD-RSH-CAM single point (8 atoms, 64 k-points): 34 s on 16 vCPUs (AMD EPYC 9R45).", "Our DFT code, DD-RSH-CAM's screened stand-in single point with band energies (8 atoms, 64 k-points, bands at 2 k-points): 42 s on 16 vCPUs (AMD EPYC 9R45).", "Our DFT code, r²SCAN single point, 2 runs (8 atoms): 10 s (48 k-points) and 25 s (160 k-points) on 4 vCPUs.", "Our DFT code, r²SCAN single point with band energies, 5 runs (8 atoms): from 9 s (48 k-points, bands at 6 k-points) to 16 s (48 k-points, bands at 46 k-points) on 4 vCPUs, summing to 64 s.", "Our DFT code, HSE06 single point with band energies (8 atoms, 64 k-points, bands at 2 k-points): 65 s on 16 vCPUs (AMD EPYC).", "Our DFT code, r²SCAN DFPT Γ-point phonons, permittivity and Born charges with their ground state (8 atoms, 90 k-points, further k-points of its own for the field's response): 65 s on 16 vCPUs (AMD EPYC).", "pydefect, finite-size charge corrections, 12 runs: 2 to 3 s each on 4 vCPUs, summing to 26 s.", "Its runs, timed or not, include those on the perfect crystal, and the semilocal search for the defect's structures."]}}